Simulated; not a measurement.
{"formula": "Sr3Ge2B6O16", "space_group": "P-1", "property": "electric field gradients and quadrupole couplings", "method": {"name": "r²SCAN", "program": "dft", "known_error": "In our tests on 74 crystals, 83 quadrupole couplings of various elements lay typically 10% from the measured ones, and within 25% four times in five, though small ones can be far off."}, "notes": ["The gradients are for atoms at rest. Vzz is the tensor's principal value of largest size. A coupling is the size of eQVzz/h, for the isotope's tabulated quadrupole moment Q (Stone, IAEA, INDC(NDS)-0833, 2021). A site's number counts its element's sites in the structure's order.", "The remaining notes are on the crystal's structure and ground state.", "The gap in r²SCAN is typically 20 to 30% too narrow, by our tests."], "caution": "Some of these results are doubtful; see the notes after them.", "structure": {"cell": {"a": 5.005, "b": 7.344, "c": 8.482, "alpha": 76.51, "beta": 77.21, "gamma": 89.74}, "sites": [["Sr", "1a", 0, 0, 0], ["Sr", "2i", 0.0968, 0.593, 0.7575], ["Ge", "2i", 0.2991, 0.1856, 0.553], ["B", "2i", 0.2706, 0.7422, 0.3043], ["B", "2i", 0.46, 0.3116, 0.9606], ["B", "2i", 0.461, 0.0902, 0.2409], ["O", "2i", 0.0293, 0.3075, 0.6406], ["O", "2i", 0.1869, 0.3216, 0.9884], ["O", "2i", 0.2662, 0.1829, 0.3534], ["O", "2i", 0.2934, 0.9641, 0.6886], ["O", "2i", 0.3307, 0.9347, 0.2044], ["O", "2i", 0.3749, 0.6112, 0.1974], ["O", "2i", 0.387, 0.704, 0.4541], ["O", "2i", 0.4089, 0.7722, 0.9147]], "relaxed_in": "r²SCAN", "starting_structure": "a measured one from the Crystallography Open Database"}, "values": {"sites": {"Sr1": {"Vzz_1e21_V_per_m2": 8.69, "asymmetry": 0.82, "isotope": "87Sr", "quadrupole_coupling_size_MHz": 64.1, "highest_NQR_line_MHz": 10.1}, "Sr2": {"Vzz_1e21_V_per_m2": 5.45, "asymmetry": 0.27, "isotope": "87Sr", "quadrupole_coupling_size_MHz": 40.2, "highest_NQR_line_MHz": 6.66}, "Ge": {"Vzz_1e21_V_per_m2": 3.42, "asymmetry": 0.67, "isotope": "73Ge", "quadrupole_coupling_size_MHz": 16.2, "highest_NQR_line_MHz": 2.6}, "B1": {"Vzz_1e21_V_per_m2": 0.181, "asymmetry": 0.88, "Vzz_axis": "at 84° to its shortest bond (to O)", "isotope": "11B", "quadrupole_coupling_size_MHz": 0.178, "highest_NQR_line_MHz": 0.1}, "B2": {"Vzz_1e21_V_per_m2": 2.83, "asymmetry": 0.28, "Vzz_axis": "at 88° to its shortest bond (to O)", "isotope": "11B", "quadrupole_coupling_size_MHz": 2.78, "highest_NQR_line_MHz": 1.41}, "B3": {"Vzz_1e21_V_per_m2": -0.4, "asymmetry": 0.64, "Vzz_axis": "at 16° to its shortest bond (to O)", "isotope": "11B", "quadrupole_coupling_size_MHz": 0.389, "highest_NQR_line_MHz": 0.208}, "O1": {"Vzz_1e21_V_per_m2": 11.0, "asymmetry": 0.46, "isotope": "17O", "quadrupole_coupling_size_MHz": 6.81, "highest_NQR_line_MHz": 1.97}, "O2": {"Vzz_1e21_V_per_m2": -6.5, "asymmetry": 0.25, "isotope": "17O", "quadrupole_coupling_size_MHz": 4.02, "highest_NQR_line_MHz": 1.19}, "O3": {"Vzz_1e21_V_per_m2": 11.0, "asymmetry": 0.59, "isotope": "17O", "quadrupole_coupling_size_MHz": 6.81, "highest_NQR_line_MHz": 1.93}, "O4": {"Vzz_1e21_V_per_m2": 9.45, "asymmetry": 0.59, "isotope": "17O", "quadrupole_coupling_size_MHz": 5.85, "highest_NQR_line_MHz": 1.66}, "O5": {"Vzz_1e21_V_per_m2": 10.1, "asymmetry": 0.49, "isotope": "17O", "quadrupole_coupling_size_MHz": 6.23, "highest_NQR_line_MHz": 1.79}, "O6": {"Vzz_1e21_V_per_m2": 9.3, "asymmetry": 0.92, "isotope": "17O", "quadrupole_coupling_size_MHz": 5.75, "highest_NQR_line_MHz": 1.54}, "O7": {"Vzz_1e21_V_per_m2": 10.5, "asymmetry": 0.75, "isotope": "17O", "quadrupole_coupling_size_MHz": 6.52, "highest_NQR_line_MHz": 1.8}, "O8": {"Vzz_1e21_V_per_m2": 8.5, "asymmetry": 0.34, "isotope": "17O", "quadrupole_coupling_size_MHz": 5.26, "highest_NQR_line_MHz": 1.54}}}, "ground_state": {"method": "r²SCAN", "program": "dft", "energy_above_hull_meV_per_atom": 0, "magnetic_order": "none"}, "notes_on_the_results": {"notes": ["By Löwdin's projections, B1's p orbital along the axis of Vzz holds 0.59 electrons, and the two across it 0.59 each on average; B2's p orbital along the axis of Vzz holds 0.50 electrons, and the two across it 0.64 each on average; B3's p orbital along the axis of Vzz holds 0.61 electrons, and the two across it 0.58 each on average. These counts move charge from anions to cations, so they compare only between sites with like neighbours, and to about 0.03 electron. So small an imbalance says little about the gradient.", "Where the asymmetry is near 1, Vzz's sign and axis say little."]}, "run_times": {"this_property": ["r²SCAN single point with electric field gradients (27 atoms, 140 k-points): 16 s on 16 vCPUs (AMD EPYC).", "r²SCAN single point (27 atoms, 140 k-points): 28 s on 16 vCPUs (AMD EPYC).", "Together these used 12 vCPU-minutes."]}}